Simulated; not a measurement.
{"formula": "Ta4ZnC2As", "space_group": "P-6m2", "property": "orbital make-up of the electronic states", "method": {"name": "r²SCAN, with Löwdin's projections of the states", "program": "our DFT code", "known_error": "In our tests on 61 crystals, our DFT code and VASP agreed within 0.05 eV on a centre and 1 point on a share nine times in ten, but another choice of orbitals often changes a share by 10 to 60% of itself, and typically moves a centre by 0.1 eV, or by 0.3 for an early metal's d and 0.7 for a metal's p."}, "notes": ["Our DFT code projects the states on free atoms' orbitals, made orthogonal by Löwdin's method, and our own script averages over energy, so counts and shares are approximate.", "A shell's centre is the mean energy of the middle 80% of its filled states, over all its element's atoms, and its marks are the means around their 10% and 90% points. Its count includes its share of the bonds, so a formally empty shell has one too.", "In our tests against measurement (in arXiv:1505.05245 and arXiv:2007.11150), r²SCAN put the d states of Zn and Cd 1.6 to 3.2 eV too high.", "Energies are from the Fermi level, and states are counted down to −17 eV. A shell may have gaps between its marks, so its centre is a mean and needn't be a level. Weight in a distant band can pull a mark far out, and the centre too.", "Densities of states are of both spins, and are converged to about 5%, except beside narrow peaks and in dips. Those at the Fermi level are averaged over about 0.1 eV, so beside a steep edge they take in its tail.", "The rest of the states lies in shells that aren't named, such as most elements' outer s, or in no orbital, as between the atoms. Most metals' empty p shells aren't projected on, so their neighbours' counts and shares take in part of that weight.", "These states are calculated without spin–orbit coupling, which would split Ta 5d."], "structure": {"cell": {"a": 3.227, "c": 12.61}, "sites": [["Ta", "2g", 0, 0, 0.3532], ["Ta", "2h", "1/3", "2/3", 0.1686], ["Zn", "1a", 0, 0, 0], ["C", "2i", "2/3", "1/3", 0.2578], ["As", "1d", "1/3", "2/3", 0.5]], "relaxed_in": "r²SCAN", "starting_structure": "a calculated one from the Open Quantum Materials Database"}, "values": {"filled_shells": {"Ta 5d": {"electrons_per_atom": 4.0, "centre_eV": -3.72, "lower_mark_eV": null, "upper_mark_eV": -0.8}, "Zn 3d": {"electrons_per_atom": 9.9, "centre_eV": -7.12, "lower_mark_eV": -7.4, "upper_mark_eV": -6.8}, "C 2p": {"electrons_per_atom": 3.3, "centre_eV": -5.29, "lower_mark_eV": -7.2, "upper_mark_eV": -3.6}, "As 4s": {"electrons_per_atom": 1.5, "centre_eV": -12.51, "lower_mark_eV": -14.1, "upper_mark_eV": -8.7}, "As 4p": {"electrons_per_atom": 3.6, "centre_eV": -4.61, "lower_mark_eV": -7.5, "upper_mark_eV": -1.7}}, "states_at_the_fermi_level_per_eV_per_atom": 0.35, "mean_states_per_eV_per_atom_in_ranges_from_the_fermi_level": {"−1.5 to 0 eV": 0.35, "−0.3 to 0 eV": 0.3, "0 to 0.3 eV": 0.36, "0 to 1.5 eV": 0.4}, "shares_at_the_fermi_level_percent": {"Ta 5d": 81, "C 2p": 5, "As 4p": 3, "As 4s": 1, "Zn 3d": 1, "the rest": 10}, "states_at_the_fermi_level_per_eV_per_atom_of_its_element": {"Ta 5d": 0.56, "Zn 3d": 0.018, "C 2p": 0.066, "As 4s": 0.031, "As 4p": 0.081}}, "ground_state": {"method": "r²SCAN", "program": "our DFT code", "energy_above_hull_meV_per_atom": 74, "magnetic_order": "none"}, "notes_on_the_results": {"notes": ["Part of Ta 5d lies far down, among the s bands, which pull its lower mark down to −9.1 eV, so that isn't given as a value.", "Within 1.5 eV of the Fermi level the density of states, per eV and atom and averaged over about 0.1 eV, is highest (0.76) at the lower end of that range. Within 1.5 eV of the Fermi level it is lowest (0.24) at −0.40 eV."]}, "run_times": {"this_property": ["Our DFT code, r²SCAN single point with density of states (8 atoms, 507 k-points, 3,174-point k-mesh for the density of states): 60 s on 4 vCPUs (AMD EPYC)."]}}